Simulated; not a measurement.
{"formula": "Ag2NiGeS4", "space_group": "P1", "property": "orbital make-up of the electronic states", "method": {"name": "r²SCAN, with Löwdin's projections of the states", "program": "our DFT code", "known_error": "In our tests on 61 crystals, our DFT code and VASP agreed within 0.05 eV on a centre and 1 point on a share nine times in ten, but another choice of orbitals often changes a share by 10 to 60% of itself, and typically moves a centre by 0.1 eV, or by 0.3 for an early metal's d and 0.7 for a metal's p."}, "notes": ["Our DFT code projects the states on free atoms' orbitals, made orthogonal by Löwdin's method, and our own script averages over energy, so counts and shares are approximate.", "A shell's centre is the mean energy of the middle 80% of its filled states, over all its element's atoms, and its marks are the means around their 10% and 90% points. Its count includes its share of the bonds, so a formally empty shell has one too.", "Energies are from the valence-band top, and states are counted down to −12 eV, or −17 for Ge 4s, Ge 4p and S 3p. A shell may have gaps between its marks, so its centre is a mean and needn't be a level. Weight in a distant band can pull a mark far out, and the centre too.", "The shares of the highest filled and the lowest empty state are means over any states that are degenerate with them. Those within 0.3 eV can differ, since a flatter band nearby can outweigh that state.", "The rest of the states lies in shells that aren't named, such as most elements' outer s, or in no orbital, as between the atoms. Most metals' empty p shells aren't projected on, so their neighbours' counts and shares take in part of that weight.", "The remaining notes are on the crystal's structure and ground state.", "r²SCAN can choose the wrong magnetic order, or give one to a crystal that really has none."], "caution": "The crystal's structure or ground state is in some doubt; see the notes after the results.", "structure": {"cell": {"a": 5.552, "b": 5.744, "c": 6.432, "alpha": 65.47, "beta": 65.23, "gamma": 89.07}, "sites": [["Ag", "1a", 0, 0, 0], ["Ag", "1a", 0.2428, 0.7345, 0.5073], ["Ni", "1a", 0.4727, 0.5144, 0.9991], ["Ge", "1a", 0.7551, 0.2625, 0.4943], ["S", "1a", 0.1318, 0.166, 0.2567], ["S", "1a", 0.435, 0.9021, 0.732], ["S", "1a", 0.6397, 0.5945, 0.2348], ["S", "1a", 0.8254, 0.3792, 0.7589]], "relaxed_in": "r²SCAN", "starting_structure": "a calculated one from the Alexandria database"}, "values": {"filled_shells": {"Ag 4d": {"electrons_per_atom": 9.8, "centre_eV": -3.48, "lower_mark_eV": -4.8, "upper_mark_eV": -1.7}, "Ni 3d": {"electrons_per_atom": 8.5, "centre_eV": -2.88, "lower_mark_eV": -4.9, "upper_mark_eV": -1.1}, "Ge 4s": {"electrons_per_atom": 1.2, "centre_eV": -10.78, "lower_mark_eV": -14.9, "upper_mark_eV": -6.3}, "Ge 4p": {"electrons_per_atom": 2.2, "centre_eV": null, "lower_mark_eV": null, "upper_mark_eV": -2.3}, "S 3p": {"electrons_per_atom": 4.8, "centre_eV": -3.63, "lower_mark_eV": -6.1, "upper_mark_eV": -0.9}}, "shares_within_0.3_eV_of_the_valence_band_top_percent": {"S 3p": 56, "Ni 3d": 22, "Ag 4d": 17, "Ge 4p": 1, "the rest": 4}, "shares_within_0.3_eV_of_the_conduction_band_bottom_percent": {"Ni 3d": 61, "S 3p": 26, "Ag 4d": 3, "Ge 4p": 2, "Ge 4s": 1, "the rest": 7}, "shares_of_the_highest_filled_state_percent": {"S 3p": 58, "Ni 3d": 22, "Ag 4d": 16, "Ge 4p": 1, "the rest": 3}, "shares_of_the_lowest_empty_state_percent": {"Ni 3d": 63, "S 3p": 19, "Ag 4d": 3, "Ge 4s": 2, "Ge 4p": 2, "the rest": 11}}, "ground_state": {"method": "r²SCAN", "program": "our DFT code", "energy_above_hull_meV_per_atom": 16, "magnetic_order": "antiferromagnetic"}, "notes_on_the_results": {"notes": ["Part of Ge 4p lies far down, among the s bands, which pull its lower mark down to −13.6 eV, and can pull its centre too, which comes out at −7.08 eV, so neither is given as a value.", "The remaining notes are on the crystal's structure and ground state.", "The crystal's relaxation began in space group I-4 with 8 atoms in the primitive cell, and didn't keep that symmetry.", "Without a U, the gap in r²SCAN of a compound with moments on an open d shell can be several times too narrow."]}, "run_times": {"this_property": ["Our DFT code, r²SCAN single point with density of states (16 atoms, 90 k-points, 660-point k-mesh for the density of states, spin-polarised): 11 min on 16 vCPUs (Intel Xeon)."]}}